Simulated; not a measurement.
{"material": "amorphous Zr₇₄Ir₂₆", "nominal_atomic_percent": {"Ir": 26.0, "Zr": 74.0}, "how_its_cells_were_made": "The learned potential PET-MAD-S 1.6 cooled 6 melts of about 100 atoms (starting temperature 2200 to 2400 K) at 17 to 19 K/ps, with its pressure corrected to DFT's, to 45% of their starting temperature, and then to 300 K in a few ps. VASP, in r²SCAN at one k-point, without spin, then relaxed each glass's atoms and volume at 0 K. So fast a quench leaves more disorder than a real glass has, and the composition may really crystallise or unmix.", "cell": "Number 1 of 6. One cell's values scatter about the glass's.", "atoms_in_the_cell": {"Ir": 26, "Zr": 74}, "structure": {"method": "A learned potential's quench, relaxed in r²SCAN by VASP.", "cubic_cell_side_angstrom": 12.788, "positions_angstrom": {"Ir": [[7.55, 3.78, 9.43], [10.97, 10.43, 0.77], [11.59, 4.43, 7.46], [8.29, 1.81, 1.72], [8.91, 8.58, 7.46], [10.03, 9.74, 10.01], [10.76, 1.43, 11.01], [12.3, 0.97, 3.21], [6.54, 10.61, 5.09], [9.82, 3.93, 4.78], [1.44, 11.85, 4.02], [9.68, 0.24, 6.72], [3.21, 10.34, 7.57], [2.99, 1.45, 0.6], [1.18, 3.77, 3.76], [0.23, 8.02, 3.61], [7.59, 7.44, 1.61], [4.88, 1.23, 4.71], [8.63, 11.87, 1.12], [4.17, 8.58, 5.28], [1.77, 10.73, 11.28], [3.1, 1.55, 9.23], [3.05, 7.39, 1.55], [4.79, 4.92, 12.42], [7.06, 5.17, 5.38], [6.09, 11.38, 10.36]], "Zr": [[10.93, 7.91, 1.88], [9.05, 2.86, 7.03], [0.43, 2.6, 8.67], [0.79, 8.86, 9.49], [7.07, 8.74, 10.14], [9.71, 6.09, 6.45], [5.46, 2.95, 10.86], [0.37, 5.94, 1.31], [10.95, 0.56, 0.82], [7.34, 2.91, 4.06], [4.85, 6.14, 6.35], [7.22, 6.12, 8.08], [4.18, 12.09, 1.99], [5.4, 7.43, 0.09], [10.85, 8.51, 4.97], [1.2, 12.14, 1.07], [11.78, 10.92, 3.18], [8.73, 2.72, 12.1], [2.7, 7.41, 7.63], [4.19, 3.77, 4.66], [2.47, 1.45, 3.44], [9.97, 7.14, 9.43], [12.09, 2.56, 5.47], [8.89, 11.98, 11.3], [1.48, 11.98, 8.78], [6.52, 10.52, 0.19], [3.93, 11.45, 5.13], [11.08, 0.17, 8.85], [3.1, 4.63, 1.77], [2.31, 9.63, 2.96], [7.74, 1.17, 9.3], [2.28, 6.97, 11.69], [3.95, 9.62, 9.98], [6.43, 0.61, 12.7], [1.18, 9.64, 5.87], [4.86, 12.47, 8.26], [5.49, 6.14, 3.18], [4.72, 6.4, 9.92], [10.49, 3.41, 2.34], [7.51, 5.82, 11.19], [9.87, 5.66, 0.2], [7.12, 4.59, 1.14], [11.8, 7.46, 11.64], [7.05, 0.42, 6.12], [12.38, 12.41, 5.93], [9.13, 10.78, 5.51], [6.84, 12.56, 3.1], [12.66, 7.1, 6.86], [7.39, 7.98, 5.24], [0.61, 1.07, 11.3], [2.62, 1.43, 6.59], [0.6, 2.62, 1.3], [12.09, 5.55, 4.3], [3.68, 12.73, 11.31], [9.03, 8.78, 12.37], [12.15, 3.96, 11.87], [11.95, 11.14, 11.24], [5.68, 9.25, 7.38], [2.45, 6.67, 4.28], [3.62, 9.85, 0.21], [10.2, 3.98, 9.75], [2.45, 3.61, 11.6], [0.62, 9.11, 0.53], [5.84, 3.02, 7.29], [5.12, 2.42, 1.81], [0.54, 5.59, 9.41], [8.88, 6.04, 3.39], [9.81, 0.8, 4.02], [8.6, 9.71, 2.71], [3.34, 4.14, 8.61], [5.41, 9.27, 2.86], [8.15, 11.09, 8.38], [1.62, 4.48, 6.37], [11.3, 10.02, 7.71]]}}, "density": {"method": "The volume that VASP's r²SCAN gave after the learned potential's quench.", "known_error": "Against 31 measured amorphous metals it was 3% high on average, and its root-mean-square error in a change was 9%.", "g_per_cm3": 9.33}, "resistivity": {"method": "Calculated by the Kubo–Greenwood formula, in r²SCAN without spin, by our plane-wave PAW DFT code, at 500 eV on a shifted 3×3×3 mesh. The formula's delta function is broadened to a half-width of 0.1 eV at 1/e of its height. The conductivity is averaged over the axes. The structure is VASP's relaxed one, with no thermal motion, so the temperature enters only by the Fermi function. Spin–orbit coupling, localisation beyond the cell, and a real sample's impurities, voids and surfaces are left out.", "known_error": "It narrowly missed our bar on 93 measured amorphous metals with under 40% of Mn, Fe and Co. It was about 10% low on average, and the root-mean-square error of the logarithm was 26% (32% among films), against 53% for one constant. By a split made afterwards, the 71 that are based on transition metals give 21% against 28%, with 83% of clearly different pairs in the right order, where our bar is 85%. All ten that measure over 300 µΩ cm came out at 0.4 to 0.7 of that. Only one of the 93 held nitrogen, and none was a boride or phosphide of an early transition metal.", "at_300_k_microohm_cm": 160.0, "at_other_broadenings_microohm_cm": {"0.05 eV": 171.0, "0.2 eV": 153.0, "0.4 eV": 150.0}, "notes_on_the_results": {"cautions": ["Among the checked alloys that were calculated at 100 to 200 µΩ cm, one constant did as well as this method (22%), so a small difference from another such alloy may not be real."]}}, "density_of_states": {"method": "Our sums over the same levels, in r²SCAN without spin, by our plane-wave PAW DFT code, each broadened by exp(−x²/s²) with s = 0.15 eV, and counting both spins.", "known_error": "It wasn't checked against measurements. A measured Sommerfeld coefficient is larger than the bare one, by the electrons' coupling to vibrations and spins.", "at_the_fermi_level_per_ev_and_atom": 0.95}, "run_times": ["r²SCAN ground state and Kubo–Greenwood sums in our DFT code (100 atoms): 385 s on 16 vCPUs (AMD EPYC)."]}